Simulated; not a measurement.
{"formula": "Mn3Ir", "space_group": "Pm-3m", "property": "surface energy and work function", "of": {"face": "(1 1 0)", "terminations": ["2 Mn, with MnIr at 1.36 Å beneath it as cut", "MnIr, with 2 Mn at 1.36 Å beneath it as cut"]}, "method": {"name": "r²SCAN on a slab", "program": "dft", "known_error": "In our r²SCAN tests on four faces of Fe and Ni, work functions were 0.25 to 1.0 eV too low, and Fe's mean surface energy matched measurement; other magnets' are untested."}, "notes": ["The slab was started in the crystal's magnetic order, and no other was tried at the face.", "The surface stress is rough: in our test on one face of a metal, it went from 0.8 to 1.9 N/m with the mesh and the thickness.", "The moments are sizes, for each element's outermost atoms, however deep those lie. Each is within a sphere whose radius is about 0.4 of its atom's shortest bond, so a change in that bond at the face changes the value by that alone.", "The cut breaks 29.5 Mn–Ir (2.68 to 2.73 Å) and 29.5 Mn–Mn (2.68 to 2.73 Å) bonds per nm², for the two new faces together.", "The slab's two sides differ, so its energy and stress are their means, and any pair of numbers is in the order of the terminations.", "The slab is bare and stoichiometric. A learned potential (PET-OMat) chose its cut and starting positions, from which r²SCAN relaxed it, with its middle held. A reconstruction may have been missed, and no other thickness was tried.", "The values leave out spin–orbit coupling.", "The remaining notes are on the crystal's structure and ground state.", "r²SCAN can give a metal moments that are too large, or that the real one lacks, and can choose the wrong order.", "r²SCAN's large moments on Mn made several metals' volumes over 5% too large in our tests."], "caution": "The crystal's structure or ground state is in some doubt; see the notes after the results.", "structure": {"cell": {"a": 3.817}, "sites": [["Mn", "3c", 0, 0.5, 0.5], ["Ir", "1a", 0, 0, 0]], "relaxed_in": "r²SCAN", "starting_structure": "a calculated one from the Alexandria database", "slab": {"atoms": 16, "thickness_A": 10.9, "surface_cell": {"a": 3.73, "b": 5.46, "gamma": 90.0}}}, "values": {"mean_surface_energy_J_per_m2": 2.18, "work_function_eV": [3.78, 4.22], "mean_tensile_surface_stress_averaged_over_directions_N_per_m": 1.2, "outer_atoms_move_out_from_slab_middle_A": [{"Mn": 0.02}, {"Mn": 0.01, "Ir": -0.2}], "moment_within_spheres_of_topmost_atoms_μB": [{"Mn": 4.16}, {"Mn": 4.09}], "their_moment_within_spheres_in_the_crystal_μB": [{"Mn": 3.64}, {"Mn": 3.74}]}, "ground_state": {"method": "r²SCAN", "program": "dft", "energy_above_hull_meV_per_atom": 0, "magnetic_order": "ferrimagnetic"}, "notes_on_the_results": {"notes": ["Another cut of this face gives 2.19 J/m².", "The remaining notes are on the crystal's structure and ground state.", "A non-collinear magnetic order, of which none was calculated, is likely to be lower.", "In its magnetic order, a distortion strains the crystal by up to 2.3%, which is averaged out in the structure that is given."]}, "run_times": {"this_property": ["The learned potential PET-OMat, first guess at the structure, which DFT may not use (4 atoms): 11 s on 4 vCPUs (AMD EPYC).", "The learned potential PET-OMat, screening and relaxations of candidate slabs, 3 runs (at most 96 atoms): from 28 s (1 face) to 67 s (8 faces) on 16 vCPUs (AMD EPYC), summing to 2.1 min.", "r²SCAN relaxation in a fixed cell, 4 runs (spin-polarised, cell with vacuum): from 1.9 min (20 atoms, 49 k-points, 5 steps) to 7.0 min (32 atoms, 35 k-points, 5 steps) on 16 vCPUs (AMD EPYC), summing to 13 min.", "r²SCAN single point, 5 runs (spin-polarised): from 72 s (20 atoms, 121 k-points, cell with vacuum) to 4.5 min (32 atoms, 80 k-points, cell with vacuum) on 16 vCPUs (AMD EPYC), summing to 11 min.", "r²SCAN single point, 3 runs (4 atoms, spin-polarised): from 75 s (3,570 k-points) to 2.1 min (3,630 k-points) on 4 vCPUs (AMD EPYC), summing to 5.4 min.", "Together these used 7.3 vCPU-hours.", "These runs were for 4 cuts of its faces together."]}}